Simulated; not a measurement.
{"formula": "PrRh2Ge2", "space_group": "I4/mmm", "property": "surface energy and work function", "of": {"face": "(0 0 1)", "terminations": ["Ge, with 2 Rh at 1.31 Å beneath it as cut", "Pr, with Ge at 1.33 Å beneath it as cut"]}, "method": {"name": "r²SCAN on a slab", "program": "our DFT code", "known_error": "In our r²SCAN tests, work functions were 0.2 eV too low on average and up to 0.7 (37 faces of 16 crystals), and five elements' mean surface energies within 21% of measurement; compounds' are untested."}, "notes": ["The surface stress is rough: in our test on one face of a metal, it went from 0.8 to 1.9 N/m with the mesh and the thickness.", "The cut breaks 23.1 Pr–Ge (3.23 Å), 23.1 Pr–Rh (3.36 Å) and 5.8 Ge–Ge (2.66 Å) bonds per nm², for the two new faces together.", "The slab's two sides differ, so its energy and stress are their means, and any pair of numbers is in the order of the terminations.", "The slab is bare and stoichiometric. A learned potential (PET-OMat) chose its cut and starting positions, from which r²SCAN relaxed it, with its middle held. A reconstruction may have been missed, and no other thickness was tried.", "The remaining notes are on the crystal's structure and ground state.", "Pr is calculated as trivalent, with its 4f electrons held in the core, so their moment and levels are left out. Its PAW file is pslibrary's, regenerated with an added f projector that was set by agreement with VASP."], "caution": "The crystal's structure or ground state is in some doubt; see the notes after the results.", "structure": {"cell": {"a": 4.165, "c": 10.539}, "sites": [["Pr", "2a", 0, 0, 0], ["Rh", "4d", 0, 0.5, 0.25], ["Ge", "4e", 0, 0, 0.3739]], "relaxed_in": "r²SCAN", "starting_structure": "a measured one from the Crystallography Open Database", "slab": {"atoms": 15, "thickness_A": 15.8, "surface_cell": {"a": 4.16, "b": 4.16, "gamma": 90.0}}}, "values": {"mean_surface_energy_J_per_m2": 1.23, "work_function_eV": [4.6, 2.55], "mean_tensile_surface_stress_averaged_over_directions_N_per_m": 0.2, "outer_atoms_move_out_from_slab_middle_A": [{"Ge": -0.14}, {"Pr": -0.34}]}, "ground_state": {"method": "r²SCAN", "program": "our DFT code", "energy_above_hull_meV_per_atom": 0, "magnetic_order_without_4f_moments": "none"}, "notes_on_the_results": {"notes": ["Another cut of this face gives 1.28 J/m².", "The remaining notes are on the crystal's structure and ground state.", "Learned potentials relaxed some other structures of this formula and put them higher, and DFT didn't calculate them, so one may still be lower."]}, "run_times": {"this_property": ["The learned potential PET-OMat, first guess at the structure, which DFT may not use (5 atoms): 7 s on 4 vCPUs (AMD EPYC).", "The learned potential PET-OMat, screening and relaxations of candidate slabs, 3 runs (at most 112 atoms): from 27 s (1 face) to 2.2 min (13 faces) on 16 vCPUs (AMD EPYC), summing to 3.2 min.", "Our DFT code, r²SCAN relaxation in a fixed cell, 5 runs (cell with vacuum): from 17 s (15 atoms, 81 k-points, 5 steps) to 93 s (40 atoms, 36 k-points, 6 steps) on 16 vCPUs (AMD EPYC), summing to 4.5 min.", "Our DFT code, r²SCAN single point, 4 runs: from 17 s (5 atoms, 13×13×13 k-mesh) to 67 s (5 atoms, 2,275 k-points) on 4 vCPUs (AMD EPYC), summing to 3.1 min.", "Our DFT code, r²SCAN single point, 6 runs: from 23 s (10 atoms, 1,300 k-points) to 67 s (40 atoms, 65 k-points, cell with vacuum) on 16 vCPUs (AMD EPYC), summing to 4.6 min.", "Together these used 3.5 vCPU-hours.", "These runs were for 5 cuts of its faces together."]}}